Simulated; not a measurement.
{"material": "amorphous Si₁₉In₁₄As₇Se₆₀", "family": "selector and phase-change alloys", "design": {"base": "Se", "second": "Si", "second_percent": 19, "third": "As", "third_percent": 7, "fourth": "In", "fourth_percent": 14}, "nominal_atomic_percent": {"As": 7.0, "In": 14.0, "Se": 60.0, "Si": 19.0}, "method": "One cell of this glass, which learned potentials quenched from the melt and DFT then relaxed. One cell's values scatter about the glass's. The melts were cooled under a load, which was chosen to bring six trial glasses near their measured densities. So fast a quench leaves more disorder than a real glass has, and the composition may really crystallise or unmix. VASP then calculated the cells in r²SCAN+rVV10 at one k-point, without spin. A cell counts as relaxed if no force is over 0.15 eV/Å. A learned potential proposes how the ions follow a strain or a field, and directions in which it slides are pinned. That can leave one cell's modulus a fifth too high. The moduli are Voigt's averages, an upper bound. Neighbours are counted within 0.4 Å of the sum of their covalent radii but not across four-membered rings, and their means are over the atoms. The mean bond length averages each kind of bond's median. The formation energy is from the elements' crystals and molecules, whose runs had their own cutoff and k-meshes, with no correction. The electrons' responses are plain r²SCAN's. The spectrum is of independent electrons on a finer mesh, with the empty bands raised by HSE06's shift. Tauc's line is fitted where α is 100,000 to 400,000 per cm. The index is at 1550 nm, from that spectrum alone. The index leaves out the defects' absorption, below the Tauc gap or under 0.25 eV in r²SCAN. A nearly gapless cell's index can be a fifth from the others'.", "check_against_measurements": {"summary": "Against measurements on chalcogenide films and glasses, this method's mean error, and its root-mean-square error in a change, were: density 3% low and 4% (32 cases, and 1 with no value); Young's modulus 14% low and 20% (32 cases); index 7% high and 11% (18 cases); dielectric constant κ 4% high and 24% (8 cases, and 2 with no value); Tauc gap 22% low and 29% (27 cases). Over amorphous materials of all sorts, they were 1% high and 2% for 50 bond lengths, and 1% high and 13% for 53 coordination numbers. Between like materials the Tauc gap did no better than predicting no change. There were too few cases to judge dielectric constant κ. No formation energy or thermal conductivity was compared.", "properties": {"density": {"bar": "met", "least_change_taken_as_resolved": "10%"}, "Young's modulus": {"bar": "missed, with an error in a change of 20%, against a bar of 13% and 44% for predicting no change", "least_change_taken_as_resolved": "22%"}, "refractive index": {"bar": "missed, with an error in a change of 11%, against a bar of 3.5% and 22% for predicting no change", "least_change_taken_as_resolved": "13%"}, "mean bond length": {"bar": "missed, with an error in a change of 2.7% among films, against a bar of 2% and 22% for predicting no change", "least_change_taken_as_resolved": "4%"}, "mean coordination number": {"bar": "missed, with an error in a change of 13% (15% among films), against a bar of 10% and 69% for predicting no change", "least_change_taken_as_resolved": "17%"}}, "failed": {"Tauc gap, between like materials": "an error in a change of 29%, against a bar of 9% and 24% for predicting no change"}}, "atoms_in_the_cell": {"As": 7, "In": 15, "Se": 61, "Si": 19}, "density_g_per_cm3": 4.306, "youngs_modulus_gpa": 22.004, "mean_coordination": 2.882, "mean_bond_length_angstrom": 2.455, "formation_energy_ev_per_atom": -0.413, "static_dielectric_constant": 11.42, "refractive_index": 2.495, "tauc_gap_ev": 1.692, "bulk_modulus_gpa": 17.11, "shear_modulus_gpa": 8.558, "electronic_dielectric_constant": 6.264, "hse06_gap_between_levels_at_gamma_ev": 1.557, "failures": [], "structure_from_the_learned_potential": {"cubic_cell_side_angstrom": 14.307, "positions_angstrom": {"As": [[1.517, 8.23, 6.256], [12.616, 0.218, 10.399], [14.03, 0.988, 12.222], [0.339, 13.08, 13.446], [8.807, 5.059, 8.586], [9.919, 2.92, 9.224], [12.041, 3.618, 10.312]], "In": [[8.845, 14.198, 11.374], [11.704, 1.353, 13.943], [13.285, 8.956, 6.335], [12.32, 3.098, 6.05], [4.139, 14.291, 7.345], [2.304, 8.856, 3.821], [9.754, 4.765, 12.589], [10.167, 6.659, 2.392], [2.716, 10.163, 7.579], [2.526, 13.525, 10.642], [13.204, 5.879, 12.851], [0.008, 4.66, 2.864], [10.353, 1.686, 3.193], [6.06, 6.783, 5.834], [0.686, 1.627, 8.509]], "Se": [[10.622, 1.054, 6.01], [6.392, 13.858, 1.994], [12.358, 8.491, 3.825], [1.635, 1.871, 11.101], [2.653, 13.146, 13.215], [2.243, 5.577, 8.635], [0.834, 10.318, 1.899], [5.382, 4.021, 9.875], [9.657, 4.574, 6.394], [2.303, 12.566, 6.316], [3.71, 11.565, 3.148], [4.836, 14.109, 9.719], [9.687, 13.191, 3.293], [11.615, 4.088, 14.291], [0.209, 8.205, 10.291], [3.942, 4.423, 3.058], [5.127, 10.301, 6.564], [12.805, 8.073, 14.193], [0.871, 3.15, 0.977], [8.603, 9.706, 7.92], [4.877, 7.606, 3.554], [5.772, 7.524, 8.271], [10.693, 9.799, 10.67], [9.145, 1.332, 0.573], [13.44, 3.906, 8.344], [8.973, 12.98, 9.145], [7.97, 2.443, 3.942], [4.691, 6.136, 14.17], [7.435, 4.497, 1.268], [1.278, 5.174, 12.355], [11.839, 4.151, 3.679], [2.578, 1.043, 3.551], [1.491, 6.831, 1.987], [7.967, 6.554, 12.334], [7.721, 8.275, 0.997], [11.288, 13.518, 12.288], [5.725, 4.255, 6.042], [5.258, 10.862, 0.003], [7.284, 10.71, 3.478], [11.889, 11.194, 1.108], [2.918, 10.752, 10.222], [13.16, 12.217, 4.257], [12.171, 11.005, 7.446], [12.734, 0.677, 2.031], [6.602, 13.999, 12.624], [11.622, 7.407, 7.654], [8.914, 11.717, 14.274], [3.948, 7.301, 11.094], [2.248, 8.952, 13.371], [7.37, 1.717, 7.698], [0.139, 13.374, 9.175], [14.087, 1.089, 5.796], [7.013, 10.342, 11.314], [1.239, 4.487, 5.139], [5.695, 13.818, 5.377], [8.324, 7.506, 4.657], [4.366, 2.302, 0.33], [13.797, 11.27, 11.993], [11.478, 5.926, 10.843], [8.757, 2.607, 11.31], [2.904, 2.328, 7.197]], "Si": [[8.793, 10.832, 9.891], [5.76, 11.662, 2.079], [8.777, 2.419, 6.022], [0.603, 8.403, 0.578], [5.137, 4.305, 1.137], [6.95, 11.825, 13.06], [1.637, 2.261, 5.245], [13.058, 10.378, 2.905], [4.364, 12.017, 5.349], [1.832, 6.587, 10.655], [2.857, 2.713, 2.001], [6.938, 6.347, 0.026], [10.856, 9.414, 8.379], [4.41, 6.024, 9.269], [6.734, 3.915, 8.046], [8.532, 13.542, 1.287], [11.849, 12.933, 2.556], [6.952, 8.491, 3.155], [1.212, 9.869, 11.505]]}}, "structure_relaxed_by_dft": {"cubic_cell_side_angstrom": 14.309, "positions_angstrom": {"As": [[1.543, 8.211, 6.221], [12.755, 0.133, 10.266], [14.038, 0.941, 12.218], [0.343, 13.048, 13.421], [8.931, 4.862, 8.7], [9.837, 2.586, 9.297], [12.134, 2.787, 10.32]], "In": [[8.751, 14.262, 11.593], [11.53, 1.519, 14.02], [13.319, 8.982, 6.339], [12.446, 3.018, 6.055], [4.123, 14.272, 7.303], [2.336, 8.836, 3.762], [9.822, 4.835, 12.426], [10.19, 6.599, 2.356], [2.713, 10.149, 7.599], [2.61, 13.591, 10.611], [13.133, 5.927, 12.613], [14.265, 4.648, 2.827], [10.314, 1.66, 3.234], [6.15, 6.913, 5.911], [1.065, 1.99, 8.765]], "Se": [[10.618, 1.035, 6.013], [6.304, 13.813, 2.001], [12.265, 8.512, 3.851], [1.783, 1.869, 11.347], [2.659, 13.06, 13.189], [2.327, 5.635, 8.604], [0.767, 10.309, 1.9], [5.367, 3.976, 9.868], [9.723, 4.557, 6.465], [2.338, 12.504, 6.241], [3.692, 11.493, 3.124], [4.942, 14.042, 9.647], [9.632, 13.171, 3.265], [11.57, 4.143, 14.292], [0.22, 8.212, 10.229], [3.889, 4.406, 3.128], [5.146, 10.193, 6.558], [12.758, 8.024, 14.189], [0.87, 3.156, 0.939], [8.709, 9.933, 7.862], [4.913, 7.553, 3.581], [5.982, 7.498, 8.417], [10.671, 9.913, 10.709], [8.965, 1.383, 0.663], [13.403, 3.777, 8.492], [8.916, 13.135, 9.291], [7.953, 2.48, 3.962], [4.648, 6.23, 14.306], [7.396, 4.546, 1.34], [1.257, 5.21, 12.322], [11.807, 4.169, 3.719], [2.589, 0.998, 3.478], [1.494, 6.819, 1.951], [7.857, 6.499, 12.323], [7.749, 8.278, 0.991], [11.191, 13.799, 12.486], [5.822, 4.367, 6.071], [5.229, 10.76, 14.303], [7.261, 10.698, 3.471], [11.853, 11.199, 1.042], [2.93, 10.761, 10.221], [13.071, 12.212, 4.223], [12.422, 11.065, 7.612], [12.64, 0.722, 2.032], [6.405, 13.949, 12.665], [11.613, 7.51, 7.69], [8.836, 11.734, 14.237], [3.978, 7.278, 11.15], [2.18, 8.973, 13.345], [7.294, 1.688, 7.633], [0.536, 13.759, 8.852], [14.055, 0.977, 5.644], [7.002, 10.345, 11.274], [1.143, 4.427, 5.134], [5.744, 13.725, 5.378], [8.391, 7.573, 4.659], [4.392, 2.364, 0.342], [13.768, 11.343, 11.854], [11.398, 5.979, 10.758], [8.629, 2.628, 11.375], [3.013, 2.375, 7.008]], "Si": [[8.794, 10.959, 9.905], [5.732, 11.607, 2.049], [8.786, 2.435, 6.029], [0.543, 8.394, 0.561], [5.108, 4.363, 1.211], [6.872, 11.791, 13.041], [1.563, 2.178, 5.174], [12.973, 10.368, 2.872], [4.406, 11.927, 5.324], [1.857, 6.611, 10.651], [2.842, 2.713, 1.995], [6.912, 6.359, 0.038], [10.935, 9.549, 8.427], [4.498, 6.036, 9.314], [6.777, 3.895, 8.071], [8.45, 13.553, 1.279], [11.794, 12.939, 2.497], [6.972, 8.474, 3.145], [1.171, 9.905, 11.464]]}}, "run_times": ["melt and quench on a learned NEP in LAMMPS, and an anneal on PET-MAD-S 1.6, 6 runs (98 to 102 atoms): 1,033 to 1,262 s each on 4 vCPUs (AMD EPYC).", "r²SCAN+rVV10 relaxation in VASP, 6 runs (98 to 102 atoms): 367 to 1,072 s each on 16 vCPUs (AMD EPYC, Intel Xeon).", "r²SCAN response to a field in VASP, 4 runs (98 to 102 atoms): 942 to 2,856 s each on 16 vCPUs (AMD EPYC, Intel Xeon).", "r²SCAN+rVV10 force constants in VASP, 4 runs (98 to 102 atoms): 541 to 968 s each on 16 vCPUs (AMD EPYC).", "r²SCAN+rVV10 elastic constants in VASP, 6 runs (98 to 102 atoms): 629 to 1,277 s each on 16 vCPUs (AMD EPYC, Intel Xeon).", "HSE06 levels in VASP, 4 runs (98 to 102 atoms): 155 to 253 s each on 16 vCPUs (AMD EPYC, Intel Xeon).", "r²SCAN optical spectrum in VASP, 4 runs (98 to 102 atoms): 356 to 568 s each on 16 vCPUs (AMD EPYC, Intel Xeon)."]}